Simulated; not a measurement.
{"formula": "Rb3ZrS3", "space_group": "C2/m", "property": "electric field gradients and quadrupole couplings", "method": {"name": "r²SCAN+rVV10", "program": "dft", "known_error": "In our tests on 74 crystals, 83 quadrupole couplings of various elements lay typically 10% from the measured ones, and within 25% four times in five, though small ones can be far off."}, "notes": ["The gradients are for atoms at rest. Vzz is the tensor's principal value of largest size. A coupling is the size of eQVzz/h, for the isotope's tabulated quadrupole moment Q (Stone, IAEA, INDC(NDS)-0833, 2021). A site's number counts its element's sites in the structure's order."], "caution": "The crystal's structure or ground state is in some doubt; see the notes after the results.", "structure": {"cell": {"a": 8.938, "b": 13.39, "c": 7.955, "beta": 102.62}, "sites": [["Rb", "4g", 0, 0.1725, 0], ["Rb", "4h", 0, 0.266, 0.5], ["Rb", "4i", 0.3859, 0, 0.1462], ["Zr", "4i", 0.166, 0, 0.6386], ["S", "4i", 0.0997, 0, 0.314], ["S", "8j", 0.2056, 0.3522, 0.2249]], "relaxed_in": "r²SCAN+rVV10", "starting_structure": "a calculated one from the Open Quantum Materials Database"}, "values": {"sites": {"Rb1": {"Vzz_1e21_V_per_m2": 0.78, "asymmetry": 0.62, "Vzz_axis": "at 49° to its shortest bond (to S)", "isotope": "87Rb", "quadrupole_coupling_size_MHz": 2.52, "highest_NQR_line_MHz": 1.34}, "Rb2": {"Vzz_1e21_V_per_m2": -3.72, "asymmetry": 0.72, "Vzz_axis": "at 31° to its shortest bond (to S)", "isotope": "87Rb", "quadrupole_coupling_size_MHz": 12.0, "highest_NQR_line_MHz": 6.51}, "Rb3": {"Vzz_1e21_V_per_m2": -3.87, "asymmetry": 0.35, "Vzz_axis": "at 35° to its shortest bond (to S)", "isotope": "87Rb", "quadrupole_coupling_size_MHz": 12.5, "highest_NQR_line_MHz": 6.38}, "Zr": {"Vzz_1e21_V_per_m2": -7.61, "asymmetry": 0.54, "isotope": "91Zr", "quadrupole_coupling_size_MHz": 32.4, "highest_NQR_line_MHz": 9.24}, "S1": {"Vzz_1e21_V_per_m2": -2.73, "asymmetry": 0.5, "isotope": "33S", "quadrupole_coupling_size_MHz": 4.59, "highest_NQR_line_MHz": 2.39}, "S2": {"Vzz_1e21_V_per_m2": -2.1, "asymmetry": 0.47, "isotope": "33S", "quadrupole_coupling_size_MHz": 3.53, "highest_NQR_line_MHz": 1.83}}}, "ground_state": {"method": "r²SCAN+rVV10", "program": "dft", "energy_above_hull_meV_per_atom": 45, "magnetic_order": "none"}, "notes_on_the_results": {"notes": ["The remaining notes are on the crystal's structure and ground state.", "At its size, the gap in r²SCAN+rVV10 is typically 20 to 40% too narrow, by our tests, and can be under half the real one."]}, "run_times": {"this_property": ["r²SCAN+rVV10 single point with electric field gradients (14 atoms, 96 k-points): 15 s on 16 vCPUs (Intel Xeon)."]}}